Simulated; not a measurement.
{"property": "hyperfine couplings of a paramagnetic defect, as ESR and ENDOR would see them", "host": "monoclinic ZrO₂", "formula": "ZrO2", "defect": "Co on a site of Zr", "symbol": "Co_Zr", "charge": 1, "spin_S": "2", "method": "Every coupling is calculated by DFT, and not measured, in the plane-wave PAW program VASP 6.6.1 (a patched build), with the tensors as in Szász, Hornos, Marsman and Gali (Phys. Rev. B 88, 075202). Each is under its method's name: the screened hybrid HSE06; DD-PBE0, an unscreened hybrid with a share of 1/ε∞ = 0.206 of exact exchange (with ε∞ from r²SCAN in our DFT code); the meta-GGA r²SCAN; or the GGA PBEsol. With less exact exchange a trapped carrier tends to spread further. The cell has 144 sites, on r²SCAN's lattice from our DFT code, with the Γ point alone, a cutoff of 400 eV and the PAW files Co_pv, O and Zr_sv_GW. The starting structure and the spin came from an earlier search over sites, shapes and spins, in r²SCAN and HSE06 in our DFT code. HSE06 relaxed it at that spin, aiming at forces under 0.05 eV/Å. Each method was then made self-consistent at that one structure and spin, from HSE06's orbitals. The contact term includes VASP's perturbative term for the core's polarisation at Co and O, which VASP finds with a GGA's potential in every method. It leaves out the frozen core's polarisation at Zr. No zero-field splitting is given, since this method can't give one for spins on heavier atoms or on separate anions. The calculation is scalar-relativistic, with no spin–orbit coupling, and so has no g shift and no orbital term. It has no vibrations either. Nuclear spins, moments and abundances are from EasySpin's table, after Stone (IAEA INDC(NDS)-0658 and 0650).", "lab_check": "For transition-metal guests' own nuclei, the method missed its check against 28 measured couplings: HSE06's median error in a coupling's size was 39%, with 8 within 30%. DD-PBE0's was 39%, r²SCAN's 51% and PBEsol's 48%. Even the 16 d³ and d⁵ ions of V to Fe, which have little orbital moment, were all too small in size in HSE06, by 30 to 57%. The 5 d⁷ and d⁸ ions of Co, Ni and Cu, whose orbital term is left out, were all too large, by 15 to 216%. For nuclei other than transition-metal guests' own, the method passed its check against 73 measured couplings of 45 centres: HSE06's median error in a coupling's size was 7%, with 65 within 30%. DD-PBE0's was 7%, r²SCAN's 10% and PBEsol's 19%. HSE06's median error in 16 measured quadrupole couplings' sizes was 8%, and 58 of 71 centres had the point group of their source's model. Signs weren't checked, and many of the measured values were read from abstracts or from others' tables. Another 8 measured centres have no finished calculation.", "known_error": "In tests in HSE06 on a few centres, the largest coupling of the atom with the most spin changed by up to 7% in a cell twice as large (5 centres, in SiC, AlN, Si₃N₄ and HfO₂), by up to 3% with a higher cutoff and finer grids (9 centres), and by under 1% when relaxed further (10). In the first two of those tests, weaker couplings changed by up to 11% and 6%. All of those were at the Γ point. For five more centres in smaller cells of InGaZnO₄, In₂O₃ and ZnO, three of them at a mean-value point, the higher cutoff and finer grids changed none by over 4%. In narrower gaps the spin reaches further, and the errors are larger: for Se⁺ in Si, in PBEsol, 512 sites on a mesh changed the nearest Si's coupling by about 20%, and a weaker one by over a factor of two. Each PAW file was tested on a few small radicals or free ions, against all-electron X2C in PySCF in the same functional, with the coupling's operator by our own code. Each isotope below has VASP's error in a for the worst test with s-like spin, and for the worst with pure p or d spin, whose a comes from polarisation alone, where there was such a test. Those errors are percentages of the all-electron HSE06 value, and a positive one lies on the side away from zero. With p or d spin, much of r²SCAN's and PBEsol's difference from HSE06 in a is this error in the core's treatment, so b and the atoms' spins compare the functionals more fairly. The field gradients weren't tested in that way. Quadrupole couplings of B, Zn, Ga, Ge and In may be somewhat off. Searching 47 defects again, with three times the random moves, found a state that was over 0.1 eV lower at 5 of their 154 stable charges (3%), all in oxides.", "definitions": "Couplings are for H = S·A·I, with the state's whole spin S, and include the sign of the isotope's magnetic moment. The isotropic part a is the contact term. The axial part b is half of the dipolar principal value of largest size, so an axial tensor has a + 2b along its axis and a − b across it. At g = 2, 28.0 MHz splits a line by 1 mT. Vzz is the electric field gradient's principal value of largest size, and η is |Vxx − Vyy|/|Vzz|. In the methods other than HSE06, b and Vzz are from the principal values whose axes lie nearest to HSE06's. An atom's spin is the net spin, in electrons, of all the space that is nearer to it than to any other atom, so a vacancy's is shared among its neighbours. The parts by angular momentum are those within its PAW sphere, which misses much of a diffuse orbital and can take in some of a neighbour's. Places are in Å from the defect's middle. They and the axes are in the Cartesian frame of the primitive cell below. A small v is a vacancy.", "notes": ["The search met a lower state, at this charge or another, in which the host had rearranged further or another defect had formed. That state wasn't taken as a start.", "Another state, with S = 1, was relaxed too, and in HSE06 lies 0.00 eV below this one, which is too close to tell which is the ground state.", "In PBEsol the spin on its main atom has another shape than in HSE06, so the electronic state there is probably another one.", "Spin lies in the d shell of Co. Except in high-spin d⁵ and octahedral d³, the missing orbital term can change its couplings by up to a factor of three, or even their sign.", "A small a of Zr is rough, and wasn't used in finding the point group. The couplings were calculated with VASP's fine grid doubled. "], "structure_in_HSE06": {"in_words": "One Co lies 0.39 Å from a 7-fold site of Zr, with 6 O at 1.73 to 2.19 Å.", "atoms_as_element_x_y_z_spin": ["Co 0.00 0.00 0.00 2.63", "O 1.51 0.86 -0.01 0.34", "O 0.72 -0.84 1.56 -0.14", "O -1.44 -1.18 0.53 0.02", "O -0.74 1.07 -1.55 -0.01", "O -1.17 1.41 0.99 0.10", "O 1.09 -1.61 -1.02 0.97", "O -1.29 -1.48 -2.18 0.00"]}, "spin_on_all_atoms_by_element": {"HSE06": {"Co": 2.63, "O": 1.37, "Zr": 0.0}, "DD-PBE0": {"Co": 2.54, "O": 1.47, "Zr": 0.0}, "r²SCAN": {"Co": 2.38, "O": 1.63, "Zr": -0.01}, "PBEsol": {"Co": 2.25, "O": 1.74, "Zr": 0.01}}, "isotopes": {"⁵⁹Co": {"I": "7/2", "γ/2π_MHz/T": 10.077, "Q_barn": 0.42, "natural_abundance_percent": 100.0, "tests_on_radicals": {"with pure d spin": {"all_electron_a_in_HSE06_MHz": -307, "VASP's_error_percent": {"HSE06": 6, "r²SCAN": 34, "PBEsol": 7}}}}, "¹⁷O": {"I": "5/2", "γ/2π_MHz/T": -5.774, "Q_barn": -0.0256, "natural_abundance_percent": 0.038, "tests_on_radicals": {"with s-like spin": {"all_electron_a_in_HSE06_MHz": -275, "VASP's_error_percent": {"HSE06": 3, "r²SCAN": 15, "PBEsol": 6}}, "with pure p spin": {"all_electron_a_in_HSE06_MHz": -58.8, "VASP's_error_percent": {"HSE06": 5, "r²SCAN": 69, "PBEsol": 19}}, "VASP's_error_in_b_in_HSE06_percent": 2}}, "⁹¹Zr": {"I": "5/2", "γ/2π_MHz/T": -3.975, "Q_barn": -0.176, "natural_abundance_percent": 11.22, "tests_on_radicals": {"with pure d spin": {"all_electron_a_in_HSE06_MHz": 241, "VASP's_error_percent": {"HSE06": 16, "r²SCAN": 58}}, "with s-like spin": {"all_electron_a_in_HSE06_MHz": -255, "VASP's_error_percent": {"HSE06": -12, "r²SCAN": -9, "PBEsol": -10}}, "VASP's_error_in_b_in_HSE06_percent": 0}}}, "about_the_shells": "No symmetry was imposed on the runs. The approximate point group has those of the crystal's operations that keep the nearby atoms within 0.07 Å (0.2 Å in a flexible network, if its bonds match), and the main spins and their couplings within 15%, in HSE06 or on a mesh if one was run. Spins and tensors are averaged over it, since the supercell and its k-point often have less symmetry than the defect. Where they split like nuclei by more than that, the group found is too low. A shell is the nuclei of one element that lie about as far from the defect's middle and whose principal values match within about 5% of the largest, by symmetry or by chance. Its values are their mean, and its place, neighbours and axis are those of one of them. Only the defect's own atoms, those with the most spin and the most strongly coupled are given, and none that lies nearly as close to the defect's image in the next cell. The values are for one frozen structure, whose spin can be gathered on fewer atoms than ESR finds. A real centre that hops or tunnels between like distortions shows their average, and one on another of the host's sites may differ.", "approximate_point_group": "C1", "shells": [{"nucleus": "⁵⁹Co", "count": 1, "role": "the defect's own and the one with the most spin in HSE06", "place_Å": "0.00 0.00 0.00", "neighbours": "6 O at 1.73 to 2.19 Å", "spin_on_each_atom": {"HSE06": 2.63, "DD-PBE0": 2.538, "r²SCAN": 2.383, "PBEsol": 2.246}, "spin_in_its_sphere_in_HSE06": {"s": 0.016, "p": 0.019, "d": 2.563}, "isotropic_a_MHz": {"HSE06": -67.8, "DD-PBE0": -68.1, "r²SCAN": -62.3, "PBEsol": -70.2}, "core's_part_of_a_in_HSE06_MHz": -169, "axial_b_MHz": {"HSE06": 30.3, "DD-PBE0": 28.2, "r²SCAN": 21.2, "PBEsol": 4.59}, "principal_values_in_HSE06_MHz": [-128, -68.4, -7.26], "quadrupole_coupling_eQVzz/h_MHz": {"HSE06": 144, "DD-PBE0": 145, "r²SCAN": 134, "PBEsol": 88.8}, "η_in_HSE06": 0.53}, {"nucleus": "¹⁷O", "count": 1, "place_Å": "1.09 -1.61 -1.02", "from_the_nearest_atom_with_the_most_spin_Å": 2.19, "neighbours": "1 Co at 2.19 Å and 2 Zr at 2.25 to 2.28 Å", "spin_on_each_atom": {"HSE06": 0.966, "DD-PBE0": 0.955, "r²SCAN": 0.916, "PBEsol": 0.713}, "spin_in_its_sphere_in_HSE06": {"s": 0.018, "p": 0.765}, "isotropic_a_MHz": {"HSE06": -23.2, "DD-PBE0": -22.4, "r²SCAN": -37.1, "PBEsol": -17.9}, "core's_part_of_a_in_HSE06_MHz": 30.3, "axial_b_MHz": {"HSE06": -30.8, "DD-PBE0": -30.3, "r²SCAN": -28.7, "PBEsol": -17.4}, "principal_values_in_HSE06_MHz": [-84.8, 13.1, 1.97], "axis_of_b_in_HSE06": "0.53 0.70 -0.48", "quadrupole_coupling_eQVzz/h_MHz": {"HSE06": -14.8, "DD-PBE0": -14.5, "r²SCAN": -13.6, "PBEsol": -7.23}, "η_in_HSE06": 0.22}, {"nucleus": "¹⁷O", "count": 1, "place_Å": "1.51 0.86 -0.01", "from_the_nearest_atom_with_the_most_spin_Å": 1.73, "neighbours": "1 Co at 1.73 Å and 2 Zr at 2.25 to 2.26 Å", "spin_on_each_atom": {"HSE06": 0.336, "DD-PBE0": 0.356, "r²SCAN": 0.379, "PBEsol": 0.419}, "spin_in_its_sphere_in_HSE06": {"s": 0.008, "p": 0.276}, "isotropic_a_MHz": {"HSE06": -11.9, "DD-PBE0": -10.8, "r²SCAN": -14.7, "PBEsol": -6.42}, "core's_part_of_a_in_HSE06_MHz": 11.8, "axial_b_MHz": {"HSE06": -8.11, "DD-PBE0": -8.35, "r²SCAN": -8.11, "PBEsol": -7.97}, "principal_values_in_HSE06_MHz": [-28.2, -7.86, 0.2], "axis_of_b_in_HSE06": "-0.37 0.75 0.55", "quadrupole_coupling_eQVzz/h_MHz": {"HSE06": -4.12, "DD-PBE0": -3.86, "r²SCAN": -3.46, "PBEsol": -2.99}, "η_in_HSE06": 0.82}, {"nucleus": "¹⁷O", "count": 1, "place_Å": "-1.17 1.41 0.99", "from_the_nearest_atom_with_the_most_spin_Å": 2.08, "neighbours": "1 Co at 2.08 Å and 3 Zr at 2.11 to 2.23 Å", "spin_on_each_atom": {"HSE06": 0.101, "DD-PBE0": 0.105, "r²SCAN": 0.108, "PBEsol": 0.123}, "spin_in_its_sphere_in_HSE06": {"s": 0.008, "p": 0.084}, "isotropic_a_MHz": {"HSE06": -15.7, "DD-PBE0": -15.5, "r²SCAN": -16.6, "PBEsol": -14.1}, "core's_part_of_a_in_HSE06_MHz": 3.37, "axial_b_MHz": {"HSE06": -4.47, "DD-PBE0": -4.54, "r²SCAN": -4.47, "PBEsol": -4.35}, "principal_values_in_HSE06_MHz": [-24.6, -11.7, -10.7], "axis_of_b_in_HSE06": "-0.56 0.70 0.44", "quadrupole_coupling_eQVzz/h_MHz": {"HSE06": -2.1, "DD-PBE0": -2.16, "r²SCAN": -2.17, "PBEsol": -2.26}, "η_in_HSE06": 0.35}, {"nucleus": "¹⁷O", "count": 1, "place_Å": "0.72 -0.84 1.56", "from_the_nearest_atom_with_the_most_spin_Å": 1.92, "neighbours": "1 Co at 1.92 Å and 2 Zr at 2.08 to 2.09 Å", "spin_on_each_atom": {"HSE06": -0.144, "DD-PBE0": -0.112, "r²SCAN": -0.062, "PBEsol": -0.019}, "spin_in_its_sphere_in_HSE06": {"s": -0.001, "p": -0.124}, "isotropic_a_MHz": {"HSE06": -1.76, "DD-PBE0": -2.06, "r²SCAN": -1.42, "PBEsol": -2.89}, "core's_part_of_a_in_HSE06_MHz": -4.97, "axial_b_MHz": {"HSE06": 5.43, "DD-PBE0": 4.22, "r²SCAN": 2.32, "PBEsol": 0.51}, "principal_values_in_HSE06_MHz": [9.1, -7.28, -7.1], "axis_of_b_in_HSE06": "0.43 -0.37 0.82", "quadrupole_coupling_eQVzz/h_MHz": {"HSE06": -7.67, "DD-PBE0": -7.26, "r²SCAN": -6.29, "PBEsol": -6.15}, "η_in_HSE06": 0.31}, {"nucleus": "¹⁷O", "count": 1, "place_Å": "-0.74 1.07 -1.55", "from_the_nearest_atom_with_the_most_spin_Å": 2.02, "neighbours": "1 Co at 2.02 Å and 3 Zr at 2.17 to 2.51 Å", "spin_on_each_atom": {"HSE06": -0.015, "DD-PBE0": -0.008, "r²SCAN": 0.007, "PBEsol": 0.06}, "spin_in_its_sphere_in_HSE06": {"s": 0.002, "p": -0.014}, "isotropic_a_MHz": {"HSE06": -4.66, "DD-PBE0": -4.3, "r²SCAN": -4.23, "PBEsol": -4.33}, "core's_part_of_a_in_HSE06_MHz": -0.52, "axial_b_MHz": {"HSE06": -1.63, "DD-PBE0": -1.69, "r²SCAN": -1.85, "PBEsol": -1.92}, "principal_values_in_HSE06_MHz": [-7.92, -4.35, -1.7], "quadrupole_coupling_eQVzz/h_MHz": {"HSE06": -4.86, "DD-PBE0": -4.8, "r²SCAN": -4.45, "PBEsol": -3.99}, "η_in_HSE06": 0.34}, {"nucleus": "¹⁷O", "count": 1, "place_Å": "-1.44 -1.18 0.53", "from_the_nearest_atom_with_the_most_spin_Å": 1.94, "neighbours": "1 Co at 1.94 Å and 3 Zr at 2.23 to 2.35 Å", "spin_on_each_atom": {"HSE06": 0.017, "DD-PBE0": 0.033, "r²SCAN": 0.065, "PBEsol": 0.088}, "spin_in_its_sphere_in_HSE06": {"s": 0.002, "p": 0.01}, "isotropic_a_MHz": {"HSE06": -3.77, "DD-PBE0": -3.67, "r²SCAN": -4.74, "PBEsol": -2.85}, "core's_part_of_a_in_HSE06_MHz": 0.51, "axial_b_MHz": {"HSE06": 1.82, "DD-PBE0": 1.5, "r²SCAN": 1.32, "PBEsol": 1.77}, "principal_values_in_HSE06_MHz": [-6.29, -4.88, -0.13], "axis_of_b_in_HSE06": "0.84 0.49 -0.25", "quadrupole_coupling_eQVzz/h_MHz": {"HSE06": -4.78, "DD-PBE0": -4.68, "r²SCAN": -4.41, "PBEsol": -4.09}, "η_in_HSE06": 0.18}, {"nucleus": "⁹¹Zr", "count": 1, "place_Å": "2.47 0.23 1.93", "from_the_nearest_atom_with_the_most_spin_Å": 3.15, "neighbours": "7 O at 2.04 to 2.28 Å", "spin_on_each_atom": {"HSE06": 0.0, "DD-PBE0": 0.0, "r²SCAN": 0.0, "PBEsol": 0.002}, "spin_in_its_sphere_in_HSE06": {"s": 0.001, "d": -0.001}, "isotropic_a_MHz": {"HSE06": -2.86, "DD-PBE0": -2.93, "r²SCAN": -2.58, "PBEsol": -2.45}, "axial_b_MHz": {"HSE06": -0.72, "DD-PBE0": -0.73, "r²SCAN": -0.76, "PBEsol": -0.87}, "principal_values_in_HSE06_MHz": [-4.3, -2.5, -1.79], "axis_of_b_in_HSE06": "0.67 -0.02 0.74", "quadrupole_coupling_eQVzz/h_MHz": {"HSE06": -26.8, "DD-PBE0": -27.0, "r²SCAN": -27.0, "PBEsol": -27.3}, "η_in_HSE06": 0.55}], "agreement_between_methods": {"about": "Each is against HSE06. The overlap is 1 − Σ|s − s′|/Σ(|s| + |s′|) over all atoms, and is 1 where their spins are the same. The counts and the mean are over the shells above that have a principal value of 5 MHz or more in HSE06, and the mean is of the changes' sizes, in the principal value whose axis lies nearest to that of HSE06's largest. DD-PBE0 has nearly HSE06's share of exact exchange in this host, so their agreement is little test.", "DD-PBE0": {"overlap_of_the_atoms'_spins": 0.98, "shells_with_the_same_sign_of_a": "7 of 7", "same_strongest_shell": true, "mean_change_in_the_largest_principal_value_percent": 6}, "r²SCAN": {"overlap_of_the_atoms'_spins": 0.93, "shells_with_the_same_sign_of_a": "7 of 7", "same_strongest_shell": true, "mean_change_in_the_largest_principal_value_percent": 15}, "PBEsol": {"overlap_of_the_atoms'_spins": 0.85, "shells_with_the_same_sign_of_a": "7 of 7", "same_strongest_shell": true, "mean_change_in_the_largest_principal_value_percent": 37}}, "host_crystal": {"space_group": "P2_1/c", "primitive_cell_Å": ["5.1534 0.0000 -0.0098", "0.0000 5.2249 0.0000", "-0.8617 0.0000 5.2606"], "supercell_matrix": [[-1, -2, -1], [1, -2, 1], [-2, 1, 1]], "nearest_image_Å": 12.5}, "run_times": ["a rough start in PBEsol or PBEsol+U, an HSE06 relaxation, and the couplings in HSE06 and then in the three other methods, in VASP (144 atoms): 17,305 s on 16 vCPUs (AMD EPYC).", "a rough start in PBEsol or PBEsol+U and an HSE06 relaxation of the other state, in VASP (144 atoms): 12,963 s on 16 vCPUs (Intel Xeon)."]}